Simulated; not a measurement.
{"formula": "Ba2Mg2As3", "space_group": "C2/m", "property": "Seebeck coefficient against doping and temperature", "of": {"carriers": "electrons"}, "method": {"name": "Boltzmann equation at a constant relaxation time, on r²SCAN's bands with spin–orbit coupling and without rVV10", "program": "The DFT code and BoltzTraP2 26.3.1", "known_error": "In our tests on 18 doped crystals with gaps under 1 eV in r²SCAN, it missed 76 measured coefficients by 24 μV/K in the median, and nine in ten by under 100. Our checks add no k-points between the lines that a note describes, so a value can occasionally be off by several times what they show, above all where many bands cross near an edge, as in a supercell."}, "notes": ["The undoped values hang on the gap, and the coefficient above all on the assumption that electrons and holes have the same relaxation time. At 300 K they hold only for a perfect crystal, since a real one's defects can outnumber so few carriers.", "Each mass is that of one parabolic band with as many electrons and the same conductivity or Seebeck coefficient. Those are of the electrons alone, and count the undoped crystal's own among them.", "While one sign of carrier conducts, the coefficient depends on how the relaxation time changes with energy, and not on its length. The second set of values has scattering in proportion to the density of states, which in doped crystals missed measurements by more, nearly always falling short, and sometimes had the wrong sign.", "The highest power factor is sought among the dopings of 10¹⁷ to 10²¹ per cm³ that give the coefficient the carriers' own sign, and leave the Fermi level within 0.5 eV of the gap.", "Doping only moves the Fermi level in the static crystal's bands, which is crude at 10²¹ per cm³. Phonon drag and polarons are left out, and whether the crystal can be so doped or so heated isn't calculated."], "caution": "Some of these results are doubtful; see the notes after them.", "values": {"net_doping_per_cm3": [1e+18, 1e+19, 1e+20, 1e+21], "seebeck_coefficient_microvolt_per_K": {"300 K": [-529, -331, -139, -8], "600 K": [-466, -392, -197, -35], "900 K": [null, -302, -232, -67]}, "seebeck_coefficient_with_scattering_by_density_of_states_microvolt_per_K": {"300 K": [-505, -307, -113, -5], "600 K": [-433, -365, -170, -10], "900 K": [null, -271, -205, -32]}, "seebeck_coefficient_by_axis_microvolt_per_K": {"best conducting": {"300 K": [-534, -336, -146, -8], "600 K": [-461, -402, -208, -27], "900 K": [-57, -296, -238, -52]}, "second": {"300 K": [-520, -322, -127, -9], "600 K": [-487, -372, -174, -61], "900 K": [null, -324, -218, -113]}, "third": {"300 K": [null, null, null, null], "600 K": [null, null, null, null], "900 K": [null, null, null, null]}}, "conductivity_over_relaxation_time_1e18_per_ohm_m_s": {"300 K": [0.046, 0.46, 4.3, 18], "600 K": [0.046, 0.37, 3.5, 18], "900 K": [0.26, 0.4, 2.9, 17]}, "conductivity_over_relaxation_time_by_axis_1e18_per_ohm_m_s": {"best conducting": {"300 K": [0.083, 0.83, 8.0, 46], "600 K": [0.09, 0.72, 6.9, 42], "900 K": [0.56, 0.83, 5.9, 37]}, "second": {"300 K": [0.049, 0.48, 4.4, 8.5], "600 K": [0.042, 0.35, 3.1, 11], "900 K": [0.2, 0.33, 2.4, 13]}, "third": {"300 K": [null, null, null, null], "600 K": [null, null, null, null], "900 K": [null, null, null, null]}}, "undoped_seebeck_coefficient_microvolt_per_K": {"300 K": null, "600 K": null, "900 K": null}, "undoped_seebeck_coefficient_with_scattering_by_density_of_states_microvolt_per_K": {"300 K": null, "600 K": null, "900 K": null}, "undoped_seebeck_coefficient_by_axis_microvolt_per_K": {"best conducting": {"300 K": -27, "600 K": -22, "900 K": -13}, "second": {"300 K": -357, "600 K": -156, "900 K": null}, "third": {"300 K": null, "600 K": null, "900 K": null}}, "undoped_conductivity_over_relaxation_time_1e18_per_ohm_m_s": {"300 K": 3.6e-05, "600 K": 0.026, "900 K": 0.26}, "undoped_conductivity_over_relaxation_time_by_axis_1e18_per_ohm_m_s": {"best conducting": {"300 K": 7e-05, "600 K": 0.053, "900 K": 0.55}, "second": {"300 K": 3.1e-05, "600 K": 0.021, "900 K": 0.19}, "third": {"300 K": null, "600 K": null, "900 K": null}}, "undoped_carriers_of_each_sign_per_cm3": {"300 K": 430000000000000.0, "600 K": 3.8e+17, "900 K": 4.6e+18}, "fermi_level_above_the_conduction_band_bottom_eV": {"300 K": [-0.1, -0.04, 0.03, 0.25], "600 K": [-0.25, -0.13, 0.0, 0.24], "900 K": [-0.3, -0.23, -0.06, 0.23]}, "conductivity_mass_in_electron_masses": {"300 K": [0.61, 0.62, 0.66, 1.5], "600 K": [0.75, 0.76, 0.81, 1.6], "900 K": [0.93, 0.93, 0.99, 1.6]}, "seebeck_mass_in_electron_masses": {"300 K": [1.3, 1.3, 1.2, null], "600 K": [1.1, 1.1, 1.0, 0.58], "900 K": [null, 0.95, 0.92, 0.77]}, "highest_power_factor_over_relaxation_time_1e10_W_per_m_K2_s": {"300 K": 8.6, "600 K": 14, "900 K": null}, "doping_at_that_power_factor_per_cm3": {"300 K": 7e+19, "600 K": 1e+20, "900 K": null}, "seebeck_coefficient_at_that_power_factor_microvolt_per_K": {"300 K": -170, "600 K": -181, "900 K": null}, "gap_of_these_bands_eV": 0.6}, "structure": {"cell": {"a": 17.202, "b": 4.517, "c": 12.689, "beta": 126.27}, "sites": [["Ba", "4i", 0.113, 0, 0.4607], ["Ba", "4i", 0.2294, 0, 0.8311], ["Mg", "4i", 0.0856, 0, 0.1509], ["Mg", "4i", 0.4642, 0, 0.1825], ["As", "4i", 0.109, 0, 0.9583], ["As", "4i", 0.3507, 0, 0.7058], ["As", "4i", 0.4325, 0, 0.3802]], "relaxed_in": "r²SCAN+rVV10", "starting_structure": "a calculated one, made by putting other elements into a structure from the Materials Project or the Crystallography Open Database and relaxing it with the learned potential PET-OMat"}, "ground_state": {"method": "r²SCAN+rVV10", "program": "dft", "energy_above_hull_meV_per_atom": 8, "magnetic_order": "none"}, "notes_on_the_results": {"notes": ["The undoped crystal's own electrons and holes change the coefficient by 10 μV/K or more up to 10¹⁸ per cm³ at 600 K and up to 10¹⁹ at 900 K, and the second set's often at heavier doping and lower temperature too. Those values hang on the gap, and on giving electrons and holes the same relaxation time. r²SCAN usually makes a gap too narrow.", "The bands have a gap of 0.60 eV, against a gap of 0.60 eV without spin–orbit coupling.", "Within 0.3 eV of their bottom, the conduction bands have minima at the zone-boundary point k = (1, 0, −0.5) (one valley) and at the zone-boundary point k = (1, 0, 0) (one valley, 0.21 eV higher). Here k is in the reciprocal axes of the conventional cell. Valleys with a barrier of under 15 meV between them count as one. Where two bands cross, the interpolation can make the crossing look like a valley.", "The sums count the calculated bands' states within 1.2 eV of the band edges, with BoltzTraP2's limit on the Fermi function's argument (fd._FD_XMAX) set to 60. For the second set, our script finds the mean squared velocity at each energy in bins of 0.005 meV, on up to eight randomly shifted k-meshes.", "BoltzTraP2 interpolated the bands from 1,550 k-points that symmetry leaves distinct, and misses further points near the edges by about 1 meV. The crystal's lattice planes lie up to 10.2 Å apart, so each k-point near a band edge was put on a line of 16 across the zone, at right angles to those planes. As a check, the sums were repeated with lines of half as many, and with a Fourier series that is smoother from one line to the next, each time with other random shifts. That changes the given tables of Seebeck coefficients and conductivities by 5% or less, with a coefficient's size taken as at least 86 μV/K and at most 500. Any that it changes by over 5%, or doesn't give, is null, as is an axis's coefficient wherever its conductivity is. So is any mass or power factor that rests on one, or itself changes by over 10%, or whose best doping isn't settled. A Seebeck mass is also null where the coefficient is under 10 μV/K in size.", "The values without an axis are for grains of all orientations side by side. In so low a symmetry the axes are the conductivity's principal ones, which are found anew at each doping and temperature. It can conduct under 5% as well along the third as it does at best, so the coefficient there is of little use, and a few carriers of the other sign can set it.", "The remaining notes are on the crystal's structure and ground state.", "At its size, the gap in r²SCAN+rVV10 is typically 20 to 40% too narrow, by our tests, and can be under half the real one."]}, "run_times": {"this_property": ["r²SCAN single point (14 atoms, 30 k-points): 13 s on 4 vCPUs (AMD EPYC).", "r²SCAN single point (14 atoms, 108 k-points): 9 s on 16 vCPUs (AMD EPYC).", "r²SCAN single point with band energies, 3 runs (14 atoms, 81 k-points): from 12 s (bands at 47 k-points) to 17 s (bands at 115 k-points) on 16 vCPUs (AMD EPYC), summing to 43 s.", "r²SCAN+SOC single point with band energies, 3 runs (14 atoms, 54 k-points): from 34 s (bands at 35 k-points) to 64 s (bands at 129 k-points) on 16 vCPUs, summing to 2.3 min.", "r²SCAN+SOC single point with band energies, 6 runs (14 atoms, 54 k-points, bands at 224 k-points): 4.0 to 8.2 min each on 16 vCPUs (Intel Xeon), summing to 31 min.", "BoltzTraP2, band interpolation and Boltzmann transport, 3 runs (14 atoms, 9 bands): from 9 s (782 irreducible k-points) to 18 s (1,550 irreducible k-points) on 4 vCPUs (AMD EPYC), summing to 44 s.", "BoltzTraP2, band interpolation and search for valleys (14 atoms, 9 bands, 212 irreducible k-points): 2 s on 4 vCPUs (Intel Xeon).", "Together these used 9.1 vCPU-hours."]}}